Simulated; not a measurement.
{"series": "Guests in IrO₂, on the Ir site", "what_changes": "the guest", "about": "These values are gathered from the members' own records, and the series may have further members that aren't given here. A pair of members is compared in the methods that have both. The methods disagree on it if two put it in opposite orders, each by more than any stated margin, and it's otherwise too close to tell if one is within that margin. Signs are counted likewise. A percentage is null where the mean size is within the margin. Agreement between methods doesn't show that they're right.", "quantities": [{"quantity": "the solution energy from the guest's element, with the replaced atom going to its own pure element, in eV", "methods_and_checks": ["Calculated in the DFT code at 0 K, at r²SCAN's structures, which began from a learned potential's search. The other methods are single points. These solution energies haven't been checked against measurements."], "members": [{"member": "Li", "r²SCAN": -1.13, "PBEsol": -1.61, "RPBE": -2.03, "optB86b-vdW": -1.67}, {"member": "Be", "r²SCAN": -2.16, "PBEsol": -2.48, "RPBE": -2.59, "optB86b-vdW": -2.57}, {"member": "Na", "r²SCAN": 0.18, "PBEsol": -0.18, "RPBE": -0.66, "optB86b-vdW": -0.3}, {"member": "Mg", "r²SCAN": -3.88, "PBEsol": -3.93, "RPBE": -4.15, "optB86b-vdW": -4.12}, {"member": "Al", "r²SCAN": -5.64, "PBEsol": -5.49, "RPBE": -5.4, "optB86b-vdW": -5.67}, {"member": "Si", "r²SCAN": -4.65, "PBEsol": -4.68, "RPBE": -4.22, "optB86b-vdW": -4.57}, {"member": "K", "r²SCAN": 2.96, "PBEsol": 2.4, "RPBE": 2.08, "optB86b-vdW": 2.27}, {"member": "Ca", "r²SCAN": -3.15, "PBEsol": -3.35, "RPBE": -3.64, "optB86b-vdW": -3.55}, {"member": "Sc", "r²SCAN": -6.73, "PBEsol": -6.5, "RPBE": -6.65, "optB86b-vdW": -6.67}, {"member": "Ti", "r²SCAN": -6.68, "PBEsol": -6.31, "RPBE": -6.35, "optB86b-vdW": -6.44}, {"member": "V", "r²SCAN": -5.02, "PBEsol": -4.49, "RPBE": -4.61, "optB86b-vdW": -4.61}, {"member": "Cr", "r²SCAN": -3.84, "PBEsol": -3.22, "RPBE": -3.44, "optB86b-vdW": -3.36}, {"member": "Mn", "r²SCAN": -2.93, "PBEsol": -2.41, "RPBE": -2.58, "optB86b-vdW": -2.54}, {"member": "Fe", "r²SCAN": -1.57, "PBEsol": -1.01, "RPBE": -1.33, "optB86b-vdW": -1.1}, {"member": "Co", "r²SCAN": -0.7, "PBEsol": -0.36, "RPBE": -0.56, "optB86b-vdW": -0.45}, {"member": "Cu", "note": "Its own record lists a doubt.", "r²SCAN": 0.99, "PBEsol": 0.91, "RPBE": 0.68, "optB86b-vdW": 0.88}, {"member": "Zn", "r²SCAN": -0.86, "PBEsol": -1.0, "RPBE": -1.2, "optB86b-vdW": -1.03}, {"member": "Ga", "r²SCAN": -2.66, "PBEsol": -2.65, "RPBE": -2.59, "optB86b-vdW": -2.62}, {"member": "Ge", "r²SCAN": -2.16, "PBEsol": -2.22, "RPBE": -1.99, "optB86b-vdW": -2.13}, {"member": "Y", "r²SCAN": -5.71, "PBEsol": -5.54, "RPBE": -5.88, "optB86b-vdW": -5.76}, {"member": "Zr", "r²SCAN": -7.08, "PBEsol": -6.63, "RPBE": -6.86, "optB86b-vdW": -6.83}, {"member": "Mo", "r²SCAN": -3.39, "PBEsol": -3.01, "RPBE": -3.17, "optB86b-vdW": -3.14}, {"member": "Ru", "r²SCAN": -0.83, "PBEsol": -0.8, "RPBE": -0.82, "optB86b-vdW": -0.83}, {"member": "Rh", "r²SCAN": -0.22, "PBEsol": -0.21, "RPBE": -0.23, "optB86b-vdW": -0.2}, {"member": "Pd", "r²SCAN": 1.48, "PBEsol": 1.31, "RPBE": 1.3, "optB86b-vdW": 1.35}, {"member": "Ag", "r²SCAN": 3.12, "PBEsol": 2.69, "RPBE": 2.49, "optB86b-vdW": 2.71}, {"member": "Cd", "r²SCAN": 0.87, "PBEsol": 0.74, "RPBE": 0.39, "optB86b-vdW": 0.69}, {"member": "In", "r²SCAN": -1.47, "PBEsol": -1.27, "RPBE": -1.42, "optB86b-vdW": -1.3}, {"member": "Sn", "r²SCAN": -2.22, "PBEsol": -1.9, "RPBE": -1.96, "optB86b-vdW": -1.92}, {"member": "Sb", "r²SCAN": -1.35, "PBEsol": -1.04, "RPBE": -1.02, "optB86b-vdW": -1.01}, {"member": "La", "r²SCAN": -3.66, "PBEsol": -3.68, "RPBE": -4.11, "optB86b-vdW": -3.91}, {"member": "Hf", "r²SCAN": -7.37, "PBEsol": -6.85, "RPBE": -7.06, "optB86b-vdW": -7.05}, {"member": "Ta", "r²SCAN": -6.34, "PBEsol": -5.7, "RPBE": -5.94, "optB86b-vdW": -5.91}, {"member": "W", "r²SCAN": -3.58, "PBEsol": -3.14, "RPBE": -3.35, "optB86b-vdW": -3.33}, {"member": "Re", "r²SCAN": -1.98, "PBEsol": -1.62, "RPBE": -1.75, "optB86b-vdW": -1.74}, {"member": "Os", "r²SCAN": -0.54, "PBEsol": -0.5, "RPBE": -0.52, "optB86b-vdW": -0.56}, {"member": "Pt", "r²SCAN": 1.11, "PBEsol": 1.07, "RPBE": 1.07, "optB86b-vdW": 1.11}, {"member": "Au", "r²SCAN": 3.68, "PBEsol": 3.32, "RPBE": 3.21, "optB86b-vdW": 3.37}, {"member": "Bi", "r²SCAN": 0.95, "PBEsol": 0.82, "RPBE": 0.63, "optB86b-vdW": 0.78}], "agreement": {"margin": 0.05, "all methods": {"on_each_member's_sign": {"agree": 38, "disagree": 1}, "on_each_pair's_order": {"agree": 709, "disagree": 20, "too_close_to_tell": 12}}, "PBEsol against r²SCAN": {"on_each_member's_sign": {"agree": 38, "disagree": 1}, "on_each_pair's_order": {"agree": 716, "disagree": 14, "too_close_to_tell": 11}, "mean_difference": 0.0933, "mean_absolute_difference_as_percent_of_the_mean_size": 9.4, "mean_absolute_difference_in_changes_between_members_as_percent_of_their_mean_size": 11.3}, "RPBE against r²SCAN": {"on_each_member's_sign": {"agree": 38, "disagree": 1}, "on_each_pair's_order": {"agree": 714, "disagree": 15, "too_close_to_tell": 12}, "mean_difference": -0.0531, "mean_absolute_difference_as_percent_of_the_mean_size": 10.8, "mean_absolute_difference_in_changes_between_members_as_percent_of_their_mean_size": 12.9}, "optB86b-vdW against r²SCAN": {"on_each_member's_sign": {"agree": 38, "disagree": 1}, "on_each_pair's_order": {"agree": 718, "disagree": 13, "too_close_to_tell": 10}, "mean_difference": 0.011, "mean_absolute_difference_as_percent_of_the_mean_size": 8.4, "mean_absolute_difference_in_changes_between_members_as_percent_of_their_mean_size": 10.4}}}, {"quantity": "the migration barrier of the guest and a vacancy as a pair, along the easiest direction, in eV", "methods_and_checks": ["Calculated in the DFT code at 0 K, at r²SCAN's structures, which began from a learned potential's search. The other methods are single points. In compounds, activation energies were on average 51% off the measured ones, and 9 of 10 were too high. That misses our mark for the values."], "members": [{"member": "Li", "note": "Its own record lists a doubt.", "r²SCAN": 3.78, "PBEsol": 3.74, "RPBE": 3.35, "optB86b-vdW": 3.66}, {"member": "Be", "note": "Its own record lists a doubt.", "r²SCAN": 3.74, "PBEsol": 3.66, "RPBE": 3.22, "optB86b-vdW": 3.57}, {"member": "Na", "note": "Its own record lists a doubt.", "r²SCAN": 4.02, "PBEsol": 3.94, "RPBE": 3.55, "optB86b-vdW": 3.85}, {"member": "Mg", "note": "Its own record lists a doubt.", "r²SCAN": 4.23, "PBEsol": 4.13, "RPBE": 3.68, "optB86b-vdW": 4.02}, {"member": "Al", "note": "Its own record lists a doubt.", "r²SCAN": 4.37, "PBEsol": 4.32, "RPBE": 3.74, "optB86b-vdW": 4.19}, {"member": "Si", "r²SCAN": 4.34, "PBEsol": 4.17, "RPBE": 3.66, "optB86b-vdW": 4.01}, {"member": "K", "note": "Its own record lists a doubt.", "r²SCAN": 4.71, "PBEsol": 4.46, "RPBE": 4.1, "optB86b-vdW": 4.34}, {"member": "Ca", "note": "Its own record lists a doubt.", "r²SCAN": 4.8, "PBEsol": 4.42, "RPBE": 3.9, "optB86b-vdW": 4.36}, {"member": "Sc", "note": "Its own record lists a doubt.", "r²SCAN": 4.49, "PBEsol": 4.37, "RPBE": 3.88, "optB86b-vdW": 4.25}, {"member": "Ti", "note": "Its own record lists a doubt.", "r²SCAN": 5.01, "PBEsol": 4.88, "RPBE": 4.35, "optB86b-vdW": 4.72}, {"member": "V", "r²SCAN": 5.21, "PBEsol": 4.98, "RPBE": 4.44, "optB86b-vdW": 4.84}, {"member": "Cr", "note": "Its own record lists a doubt.", "r²SCAN": 4.49, "PBEsol": 4.46, "RPBE": 3.87, "optB86b-vdW": 4.33}, {"member": "Mn", "note": "Its own record lists a doubt.", "r²SCAN": 4.6, "PBEsol": 4.31, "RPBE": 3.82, "optB86b-vdW": 4.18}, {"member": "Fe", "note": "Its own record lists a doubt.", "r²SCAN": 4.36, "PBEsol": 4.28, "RPBE": 3.74, "optB86b-vdW": 4.11}, {"member": "Co", "note": "Its own record lists a doubt.", "r²SCAN": 4.3, "PBEsol": 4.18, "RPBE": 3.7, "optB86b-vdW": 4.06}, {"member": "Cu", "note": "Its own record lists a doubt.", "r²SCAN": 4.66, "PBEsol": 4.53, "RPBE": 4.0, "optB86b-vdW": 4.38}, {"member": "Zn", "note": "Its own record lists a doubt.", "r²SCAN": 4.24, "PBEsol": 4.13, "RPBE": 3.69, "optB86b-vdW": 4.03}, {"member": "Ga", "note": "Its own record lists a doubt.", "r²SCAN": 4.39, "PBEsol": 4.34, "RPBE": 3.77, "optB86b-vdW": 4.21}, {"member": "Ge", "note": "Its own record lists a doubt.", "r²SCAN": 4.76, "PBEsol": 4.66, "RPBE": 4.06, "optB86b-vdW": 4.52}, {"member": "Y", "note": "Its own record lists a doubt.", "r²SCAN": 4.65, "PBEsol": 4.61, "RPBE": 4.03, "optB86b-vdW": 4.5}, {"member": "Zr", "note": "Its own record lists a doubt.", "r²SCAN": 4.99, "PBEsol": 4.9, "RPBE": 4.11, "optB86b-vdW": 4.74}, {"member": "Mo", "note": "Its own record lists a doubt.", "r²SCAN": 5.63, "PBEsol": 5.4, "RPBE": 4.83, "optB86b-vdW": 5.23}, {"member": "Ru", "note": "Its own record lists a doubt.", "r²SCAN": 4.84, "PBEsol": 4.5, "RPBE": 3.92, "optB86b-vdW": 4.36}, {"member": "Rh", "r²SCAN": 4.59, "PBEsol": 4.51, "RPBE": 3.91, "optB86b-vdW": 4.37}, {"member": "Pd", "note": "Its own record lists a doubt.", "r²SCAN": 4.57, "PBEsol": 4.44, "RPBE": 3.88, "optB86b-vdW": 4.31}, {"member": "Ag", "note": "Its own record lists a doubt.", "r²SCAN": 4.66, "PBEsol": 4.58, "RPBE": 4.01, "optB86b-vdW": 4.39}, {"member": "Cd", "note": "Its own record lists a doubt.", "r²SCAN": 4.44, "PBEsol": 4.33, "RPBE": 3.89, "optB86b-vdW": 4.22}, {"member": "In", "note": "Its own record lists a doubt.", "r²SCAN": 4.83, "PBEsol": 4.61, "RPBE": 4.02, "optB86b-vdW": 4.47}, {"member": "Sn", "note": "Its own record lists a doubt.", "r²SCAN": 4.96, "PBEsol": 4.71, "RPBE": 4.11, "optB86b-vdW": 4.57}, {"member": "Sb", "note": "Its own record lists a doubt.", "r²SCAN": 5.06, "PBEsol": 4.9, "RPBE": 4.26, "optB86b-vdW": 4.75}, {"member": "La", "note": "Its own record lists a doubt.", "r²SCAN": 4.81, "PBEsol": 4.7, "RPBE": 4.2, "optB86b-vdW": 4.54}, {"member": "Hf", "note": "Its own record lists a doubt.", "r²SCAN": 4.84, "PBEsol": 4.73, "RPBE": 4.14, "optB86b-vdW": 4.58}, {"member": "Ta", "r²SCAN": 5.59, "PBEsol": 5.45, "RPBE": 4.84, "optB86b-vdW": 5.26}, {"member": "W", "note": "Its own record lists a doubt.", "r²SCAN": 5.74, "PBEsol": 5.55, "RPBE": 5.19, "optB86b-vdW": 5.4}, {"member": "Re", "r²SCAN": 5.83, "PBEsol": 5.68, "RPBE": 5.13, "optB86b-vdW": 5.52}, {"member": "Os", "r²SCAN": 5.2, "PBEsol": 5.12, "RPBE": 4.52, "optB86b-vdW": 4.93}, {"member": "Ir (the host's own)", "note": "Its own record lists a doubt.", "r²SCAN": 4.9, "PBEsol": 4.66, "RPBE": 4.06, "optB86b-vdW": 4.52}, {"member": "Pt", "note": "Its own record lists a doubt.", "r²SCAN": 4.88, "PBEsol": 4.67, "RPBE": 4.05, "optB86b-vdW": 4.53}, {"member": "Au", "note": "Its own record lists a doubt.", "r²SCAN": 4.64, "PBEsol": 4.39, "RPBE": 3.87, "optB86b-vdW": 4.26}, {"member": "Bi", "note": "Its own record lists a doubt.", "r²SCAN": 4.73, "PBEsol": 4.64, "RPBE": 4.06, "optB86b-vdW": 4.48}], "agreement": {"margin": 0.05, "all methods": {"on_each_member's_sign": {"agree": 40, "disagree": 0}, "on_each_pair's_order": {"agree": 627, "disagree": 26, "too_close_to_tell": 127}}, "PBEsol against r²SCAN": {"on_each_member's_sign": {"agree": 40, "disagree": 0}, "on_each_pair's_order": {"agree": 664, "disagree": 14, "too_close_to_tell": 102}, "mean_difference": -0.146, "mean_absolute_difference_as_percent_of_the_mean_size": 3.1, "mean_absolute_difference_in_changes_between_members_as_percent_of_their_mean_size": 18.1}, "RPBE against r²SCAN": {"on_each_member's_sign": {"agree": 40, "disagree": 0}, "on_each_pair's_order": {"agree": 644, "disagree": 20, "too_close_to_tell": 116}, "mean_difference": -0.683, "mean_absolute_difference_as_percent_of_the_mean_size": 14.5, "mean_absolute_difference_in_changes_between_members_as_percent_of_their_mean_size": 26.0}, "optB86b-vdW against r²SCAN": {"on_each_member's_sign": {"agree": 40, "disagree": 0}, "on_each_pair's_order": {"agree": 663, "disagree": 10, "too_close_to_tell": 107}, "mean_difference": -0.283, "mean_absolute_difference_as_percent_of_the_mean_size": 6.0, "mean_absolute_difference_in_changes_between_members_as_percent_of_their_mean_size": 19.4}}}, {"quantity": "the activation energy at a fixed concentration of vacancies, in eV", "methods_and_checks": ["Calculated in the DFT code at 0 K, at r²SCAN's structures, which began from a learned potential's search. The other methods are single points. In compounds, activation energies were on average 51% off the measured ones, and 9 of 10 were too high. That misses our mark for the values."], "members": [{"member": "Li", "note": "Its own record lists a doubt.", "r²SCAN": 3.75, "PBEsol": 3.72, "RPBE": 3.32, "optB86b-vdW": 3.64}, {"member": "Be", "note": "Its own record lists a doubt.", "r²SCAN": 3.74, "PBEsol": 3.68, "RPBE": 3.2, "optB86b-vdW": 3.58}, {"member": "Na", "note": "Its own record lists a doubt.", "r²SCAN": 3.97, "PBEsol": 3.9, "RPBE": 3.5, "optB86b-vdW": 3.81}, {"member": "Mg", "note": "Its own record lists a doubt.", "r²SCAN": 4.21, "PBEsol": 4.11, "RPBE": 3.66, "optB86b-vdW": 4.01}, {"member": "Al", "note": "Its own record lists a doubt.", "r²SCAN": 4.39, "PBEsol": 4.35, "RPBE": 3.76, "optB86b-vdW": 4.22}, {"member": "Si", "r²SCAN": 4.32, "PBEsol": 4.17, "RPBE": 3.64, "optB86b-vdW": 4.0}, {"member": "K", "note": "Its own record lists a doubt.", "r²SCAN": 3.92, "PBEsol": 3.74, "RPBE": 3.56, "optB86b-vdW": 3.6}, {"member": "Ca", "note": "Its own record lists a doubt.", "r²SCAN": 4.61, "PBEsol": 4.35, "RPBE": 3.85, "optB86b-vdW": 4.28}, {"member": "Sc", "note": "Its own record lists a doubt.", "r²SCAN": 4.47, "PBEsol": 4.35, "RPBE": 3.86, "optB86b-vdW": 4.24}, {"member": "Ti", "note": "Its own record lists a doubt.", "r²SCAN": 4.73, "PBEsol": 4.58, "RPBE": 4.04, "optB86b-vdW": 4.45}, {"member": "V", "r²SCAN": 4.33, "PBEsol": 3.93, "RPBE": 3.49, "optB86b-vdW": 3.85}, {"member": "Cr", "note": "Its own record lists a doubt.", "r²SCAN": 4.48, "PBEsol": 4.47, "RPBE": 3.86, "optB86b-vdW": 4.33}, {"member": "Mn", "note": "Its own record lists a doubt.", "r²SCAN": 4.53, "PBEsol": 4.22, "RPBE": 3.74, "optB86b-vdW": 4.1}, {"member": "Fe", "note": "Its own record lists a doubt.", "r²SCAN": 4.35, "PBEsol": 4.3, "RPBE": 3.73, "optB86b-vdW": 4.13}, {"member": "Co", "note": "Its own record lists a doubt.", "r²SCAN": 4.29, "PBEsol": 4.18, "RPBE": 3.69, "optB86b-vdW": 4.07}, {"member": "Cu", "note": "Its own record lists a doubt.", "r²SCAN": 4.64, "PBEsol": 4.47, "RPBE": 3.96, "optB86b-vdW": 4.34}, {"member": "Zn", "note": "Its own record lists a doubt.", "r²SCAN": 4.21, "PBEsol": 4.12, "RPBE": 3.68, "optB86b-vdW": 4.02}, {"member": "Ga", "note": "Its own record lists a doubt.", "r²SCAN": 4.39, "PBEsol": 4.34, "RPBE": 3.77, "optB86b-vdW": 4.22}, {"member": "Ge", "note": "Its own record lists a doubt.", "r²SCAN": 4.75, "PBEsol": 4.66, "RPBE": 4.06, "optB86b-vdW": 4.52}, {"member": "Y", "note": "Its own record lists a doubt.", "r²SCAN": 4.27, "PBEsol": 4.24, "RPBE": 3.99, "optB86b-vdW": 4.13}, {"member": "Zr", "note": "Its own record lists a doubt.", "r²SCAN": 4.75, "PBEsol": 4.63, "RPBE": 4.05, "optB86b-vdW": 4.49}, {"member": "Mo", "note": "Its own record lists a doubt.", "r²SCAN": 4.05, "PBEsol": 3.8, "RPBE": 3.3, "optB86b-vdW": 3.68}, {"member": "Ru", "note": "Its own record lists a doubt.", "r²SCAN": 4.72, "PBEsol": 4.47, "RPBE": 3.89, "optB86b-vdW": 4.34}, {"member": "Rh", "r²SCAN": 4.58, "PBEsol": 4.5, "RPBE": 3.9, "optB86b-vdW": 4.36}, {"member": "Pd", "note": "Its own record lists a doubt.", "r²SCAN": 4.5, "PBEsol": 4.37, "RPBE": 3.81, "optB86b-vdW": 4.24}, {"member": "Ag", "note": "Its own record lists a doubt.", "r²SCAN": 4.57, "PBEsol": 4.5, "RPBE": 3.93, "optB86b-vdW": 4.31}, {"member": "Cd", "note": "Its own record lists a doubt.", "r²SCAN": 4.39, "PBEsol": 4.29, "RPBE": 3.84, "optB86b-vdW": 4.18}, {"member": "In", "note": "Its own record lists a doubt.", "r²SCAN": 4.8, "PBEsol": 4.59, "RPBE": 3.99, "optB86b-vdW": 4.45}, {"member": "Sn", "note": "Its own record lists a doubt.", "r²SCAN": 4.92, "PBEsol": 4.69, "RPBE": 4.08, "optB86b-vdW": 4.54}, {"member": "Sb", "note": "Its own record lists a doubt.", "r²SCAN": 4.73, "PBEsol": 4.53, "RPBE": 3.97, "optB86b-vdW": 4.39}, {"member": "La", "note": "Its own record lists a doubt.", "r²SCAN": 3.51, "PBEsol": 3.47, "RPBE": 3.31, "optB86b-vdW": 3.33}, {"member": "Hf", "note": "Its own record lists a doubt.", "r²SCAN": 4.74, "PBEsol": 4.59, "RPBE": 4.07, "optB86b-vdW": 4.45}, {"member": "Ta", "r²SCAN": 4.5, "PBEsol": 4.35, "RPBE": 3.8, "optB86b-vdW": 4.2}, {"member": "W", "note": "Its own record lists a doubt.", "r²SCAN": 3.65, "PBEsol": 3.52, "RPBE": 3.24, "optB86b-vdW": 3.44}, {"member": "Re", "r²SCAN": 4.22, "PBEsol": 4.07, "RPBE": 3.57, "optB86b-vdW": 3.97}, {"member": "Os", "r²SCAN": 4.66, "PBEsol": 4.65, "RPBE": 4.03, "optB86b-vdW": 4.51}, {"member": "Pt", "note": "Its own record lists a doubt.", "r²SCAN": 4.82, "PBEsol": 4.6, "RPBE": 4.0, "optB86b-vdW": 4.45}, {"member": "Au", "note": "Its own record lists a doubt.", "r²SCAN": 4.46, "PBEsol": 4.29, "RPBE": 3.78, "optB86b-vdW": 4.16}, {"member": "Bi", "note": "Its own record lists a doubt.", "r²SCAN": 4.18, "PBEsol": 4.02, "RPBE": 3.65, "optB86b-vdW": 3.85}], "agreement": {"margin": 0.05, "all methods": {"on_each_member's_sign": {"agree": 39, "disagree": 0}, "on_each_pair's_order": {"agree": 561, "disagree": 47, "too_close_to_tell": 133}}, "PBEsol against r²SCAN": {"on_each_member's_sign": {"agree": 39, "disagree": 0}, "on_each_pair's_order": {"agree": 613, "disagree": 20, "too_close_to_tell": 108}, "mean_difference": -0.136, "mean_absolute_difference_as_percent_of_the_mean_size": 3.1, "mean_absolute_difference_in_changes_between_members_as_percent_of_their_mean_size": 25.1}, "RPBE against r²SCAN": {"on_each_member's_sign": {"agree": 39, "disagree": 0}, "on_each_pair's_order": {"agree": 577, "disagree": 33, "too_close_to_tell": 131}, "mean_difference": -0.629, "mean_absolute_difference_as_percent_of_the_mean_size": 14.3, "mean_absolute_difference_in_changes_between_members_as_percent_of_their_mean_size": 42.3}, "optB86b-vdW against r²SCAN": {"on_each_member's_sign": {"agree": 39, "disagree": 0}, "on_each_pair's_order": {"agree": 612, "disagree": 19, "too_close_to_tell": 110}, "mean_difference": -0.262, "mean_absolute_difference_as_percent_of_the_mean_size": 6.0, "mean_absolute_difference_in_changes_between_members_as_percent_of_their_mean_size": 26.1}}}, {"quantity": "the binding energy of the lowest pair of the guest and a vacancy, positive where they attract, in eV", "methods_and_checks": ["Calculated in the DFT code at 0 K, at r²SCAN's structures, which began from a learned potential's search. The other methods are single points. In compounds, activation energies were on average 51% off the measured ones, and 9 of 10 were too high. That misses our mark for the values."], "members": [{"member": "Li", "note": "Its own record lists a doubt.", "r²SCAN": 0.03, "PBEsol": 0.02, "RPBE": 0.03, "optB86b-vdW": 0.02}, {"member": "Be", "note": "Its own record lists a doubt.", "r²SCAN": 0.01, "PBEsol": -0.01, "RPBE": 0.02, "optB86b-vdW": -0.01}, {"member": "Na", "note": "Its own record lists a doubt.", "r²SCAN": 0.05, "PBEsol": 0.04, "RPBE": 0.05, "optB86b-vdW": 0.04}, {"member": "Mg", "note": "Its own record lists a doubt.", "r²SCAN": 0.02, "PBEsol": 0.01, "RPBE": 0.02, "optB86b-vdW": 0.01}, {"member": "Al", "note": "Its own record lists a doubt.", "r²SCAN": -0.02, "PBEsol": -0.02, "RPBE": -0.02, "optB86b-vdW": -0.03}, {"member": "Si", "r²SCAN": 0.02, "PBEsol": 0.01, "RPBE": 0.02, "optB86b-vdW": 0.01}, {"member": "K", "note": "Its own record lists a doubt.", "r²SCAN": 0.79, "PBEsol": 0.72, "RPBE": 0.54, "optB86b-vdW": 0.74}, {"member": "Ca", "note": "Its own record lists a doubt.", "r²SCAN": 0.19, "PBEsol": 0.06, "RPBE": 0.05, "optB86b-vdW": 0.08}, {"member": "Sc", "note": "Its own record lists a doubt.", "r²SCAN": 0.02, "PBEsol": 0.02, "RPBE": 0.02, "optB86b-vdW": 0.02}, {"member": "Ti", "note": "Its own record lists a doubt.", "r²SCAN": 0.28, "PBEsol": 0.3, "RPBE": 0.31, "optB86b-vdW": 0.27}, {"member": "V", "r²SCAN": 0.87, "PBEsol": 1.05, "RPBE": 0.95, "optB86b-vdW": 0.99}, {"member": "Cr", "note": "Its own record lists a doubt.", "r²SCAN": 0.01, "PBEsol": 0.0, "RPBE": 0.01, "optB86b-vdW": 0.0}, {"member": "Mn", "note": "Its own record lists a doubt.", "r²SCAN": 0.07, "PBEsol": 0.09, "RPBE": 0.08, "optB86b-vdW": 0.08}, {"member": "Fe", "note": "Its own record lists a doubt.", "r²SCAN": 0.01, "PBEsol": -0.03, "RPBE": 0.0, "optB86b-vdW": -0.02}, {"member": "Co", "note": "Its own record lists a doubt.", "r²SCAN": 0.02, "PBEsol": 0.0, "RPBE": 0.01, "optB86b-vdW": 0.0}, {"member": "Cu", "note": "Its own record lists a doubt.", "r²SCAN": 0.03, "PBEsol": 0.06, "RPBE": 0.04, "optB86b-vdW": 0.04}, {"member": "Zn", "note": "Its own record lists a doubt.", "r²SCAN": 0.02, "PBEsol": 0.01, "RPBE": 0.02, "optB86b-vdW": 0.01}, {"member": "Ga", "note": "Its own record lists a doubt.", "r²SCAN": 0.0, "PBEsol": -0.01, "RPBE": 0.0, "optB86b-vdW": 0.0}, {"member": "Ge", "note": "Its own record lists a doubt.", "r²SCAN": 0.0, "PBEsol": 0.0, "RPBE": 0.0, "optB86b-vdW": 0.0}, {"member": "Y", "note": "Its own record lists a doubt.", "r²SCAN": 0.38, "PBEsol": 0.37, "RPBE": 0.04, "optB86b-vdW": 0.37}, {"member": "Zr", "note": "Its own record lists a doubt.", "r²SCAN": 0.24, "PBEsol": 0.27, "RPBE": 0.05, "optB86b-vdW": 0.25}, {"member": "Mo", "note": "Its own record lists a doubt.", "r²SCAN": 1.58, "PBEsol": 1.6, "RPBE": 1.53, "optB86b-vdW": 1.55}, {"member": "Ru", "note": "Its own record lists a doubt.", "r²SCAN": 0.12, "PBEsol": 0.03, "RPBE": 0.04, "optB86b-vdW": 0.02}, {"member": "Rh", "r²SCAN": 0.01, "PBEsol": 0.01, "RPBE": 0.01, "optB86b-vdW": 0.01}, {"member": "Pd", "note": "Its own record lists a doubt.", "r²SCAN": 0.06, "PBEsol": 0.07, "RPBE": 0.07, "optB86b-vdW": 0.06}, {"member": "Ag", "note": "Its own record lists a doubt.", "r²SCAN": 0.09, "PBEsol": 0.09, "RPBE": 0.08, "optB86b-vdW": 0.08}, {"member": "Cd", "note": "Its own record lists a doubt.", "r²SCAN": 0.05, "PBEsol": 0.04, "RPBE": 0.04, "optB86b-vdW": 0.04}, {"member": "In", "note": "Its own record lists a doubt.", "r²SCAN": 0.03, "PBEsol": 0.02, "RPBE": 0.02, "optB86b-vdW": 0.02}, {"member": "Sn", "note": "Its own record lists a doubt.", "r²SCAN": 0.03, "PBEsol": 0.03, "RPBE": 0.02, "optB86b-vdW": 0.03}, {"member": "Sb", "note": "Its own record lists a doubt.", "r²SCAN": 0.32, "PBEsol": 0.37, "RPBE": 0.29, "optB86b-vdW": 0.36}, {"member": "La", "note": "Its own record lists a doubt.", "r²SCAN": 1.3, "PBEsol": 1.22, "RPBE": 0.89, "optB86b-vdW": 1.21}, {"member": "Hf", "note": "Its own record lists a doubt.", "r²SCAN": 0.1, "PBEsol": 0.14, "RPBE": 0.07, "optB86b-vdW": 0.13}, {"member": "Ta", "r²SCAN": 1.09, "PBEsol": 1.1, "RPBE": 1.04, "optB86b-vdW": 1.05}, {"member": "W", "note": "Its own record lists a doubt.", "r²SCAN": 2.08, "PBEsol": 2.03, "RPBE": 1.94, "optB86b-vdW": 1.96}, {"member": "Re", "r²SCAN": 1.61, "PBEsol": 1.61, "RPBE": 1.56, "optB86b-vdW": 1.55}, {"member": "Os", "r²SCAN": 0.55, "PBEsol": 0.47, "RPBE": 0.49, "optB86b-vdW": 0.42}, {"member": "Pt", "note": "Its own record lists a doubt.", "r²SCAN": 0.06, "PBEsol": 0.08, "RPBE": 0.06, "optB86b-vdW": 0.08}, {"member": "Au", "note": "Its own record lists a doubt.", "r²SCAN": 0.18, "PBEsol": 0.1, "RPBE": 0.09, "optB86b-vdW": 0.1}, {"member": "Bi", "note": "Its own record lists a doubt.", "r²SCAN": 0.56, "PBEsol": 0.63, "RPBE": 0.41, "optB86b-vdW": 0.62}], "agreement": {"margin": 0.05, "all methods": {"on_each_member's_sign": {"agree": 17, "disagree": 0, "too_close_to_tell": 22}, "on_each_pair's_order": {"agree": 405, "disagree": 7, "too_close_to_tell": 329}}, "PBEsol against r²SCAN": {"on_each_member's_sign": {"agree": 20, "disagree": 0, "too_close_to_tell": 19}, "on_each_pair's_order": {"agree": 481, "disagree": 1, "too_close_to_tell": 259}, "mean_difference": -0.00667, "mean_absolute_difference_as_percent_of_the_mean_size": 9.8, "mean_absolute_difference_in_changes_between_members_as_percent_of_their_mean_size": 10.6}, "RPBE against r²SCAN": {"on_each_member's_sign": {"agree": 17, "disagree": 0, "too_close_to_tell": 22}, "on_each_pair's_order": {"agree": 409, "disagree": 4, "too_close_to_tell": 328}, "mean_difference": -0.0505, "mean_absolute_difference_as_percent_of_the_mean_size": 17.6, "mean_absolute_difference_in_changes_between_members_as_percent_of_their_mean_size": 19.0}, "optB86b-vdW against r²SCAN": {"on_each_member's_sign": {"agree": 20, "disagree": 0, "too_close_to_tell": 19}, "on_each_pair's_order": {"agree": 488, "disagree": 1, "too_close_to_tell": 252}, "mean_difference": -0.0179, "mean_absolute_difference_as_percent_of_the_mean_size": 10.1, "mean_absolute_difference_in_changes_between_members_as_percent_of_their_mean_size": 10.3}}}]}